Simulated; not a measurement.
{"formula": "TlSO3Cl", "space_group": "R-3m", "property": "spin–orbit splittings at the band edges", "method": {"name": "r²SCAN with spin–orbit coupling", "program": "dft", "known_error": "In our tests on 11 semiconductors with no atom heavier than tellurium, r²SCAN's split-off energies were typically 5% under the measured ones (in Carrier and Wei, arXiv:cond-mat/0403409), while its gaps are usually too narrow, and its spin splittings have had only one test against measurement (Sakano et al., arXiv:1205.3005)."}, "notes": ["The bands, and so the gap, were made self-consistent with spin–orbit coupling, with no atom moved.", "The crystal has an inversion, which with time reversal keeps every level twofold, so no band's spins are split.", "Coordinates of k are in the reciprocal axes of the conventional cell.", "The remaining notes are on the crystal's structure and ground state.", "The gap in r²SCAN is typically 20 to 30% too narrow, by our tests.", "With spin–orbit coupling a gap in r²SCAN is usually too narrow, so it needn't be nearer the real one than the gap without."], "values": {"r²SCAN_gap_without_the_coupling_eV": 4.28, "r²SCAN_gap_with_the_coupling_eV": 4.15, "valence_top_at": "near k = (0, 0.43, 1.03)", "conduction_bottom_at": "near k = (0, 0, 1.06)", "valence_spin_splitting_meV": 0, "valence_spin_splitting_coefficient_α_eV_Å": 0, "conduction_spin_splitting_meV": 0, "conduction_spin_splitting_coefficient_α_eV_Å": 0}, "structure": {"cell": {"a": 5.913, "c": 22.329}, "sites": [["Tl", "3a", 0, 0, 0], ["Tl", "3b", 0, 0, 0.5], ["S", "6c", 0, 0, 0.2471], ["Cl", "6c", 0, 0, 0.3446], ["O", "18h", 0.138, 0.862, 0.7665]], "relaxed_in": "r²SCAN", "starting_structure": "a calculated one, made by putting other elements into a structure from the Materials Project or the Crystallography Open Database and relaxing it with the learned potential PET-OMat"}, "ground_state": {"method": "r²SCAN", "program": "dft", "energy_above_hull_meV_per_atom": 0, "magnetic_order": "none"}, "notes_on_the_results": {"notes": ["Without the coupling, neither edge is a threefold level that lies clear of the other bands, so no split-off energy is given.", "The remaining notes are on the crystal's structure and ground state.", "The crystal's relaxation began in space group R32 with 12 atoms in the primitive cell, and ended within 0.03 Å of the higher symmetry of space group R-3m."]}, "run_times": {"this_property": ["r²SCAN+SOC single point with band energies (12 atoms, 49 k-points, with a search for the band edges over many further k-points): 28 s on 16 vCPUs (Intel Xeon)."]}}